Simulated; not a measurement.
{"formula": "SrAg2Zn9", "space_group": "R-3m", "property": "Bader charges", "method": {"name": "r²SCAN, with Bader's analysis of the density", "program": "our DFT code", "known_error": "In our tests on over 100 crystals, our DFT code's and VASP's mean charges of an element differed by 0.01 e in the median, and by about 0.3 e at most, in perchlorates, where our DFT code's match a calculation with all the electrons."}, "notes": ["Sites are numbered by element in the order of the structure's list, and are given only where an element's atoms differ by 0.05 e or more.", "A Bader charge is not an oxidation state: in a salt it's usually smaller, and in an alloy it also counts how the atoms share the space.", "Our own script averages the atoms' charges, and gives any maximum of the density on a bond between two like atoms of a non-metal or metalloid to those atoms.", "Electrons between the atoms, as in an electride, count as an atom's unless the density has a maximum there."], "structure": {"cell": {"a": 5.232, "c": 24.867}, "sites": [["Sr", "3a", 0, 0, 0], ["Ag", "6c", 0, 0, 0.1405], ["Zn", "3b", 0, 0, 0.5], ["Zn", "6c", 0, 0, 0.3335], ["Zn", "18h", 0.1635, 0.8365, 0.2456]], "relaxed_in": "r²SCAN", "starting_structure": "a calculated one from the Alexandria database"}, "values": {"mean_charges_e": {"Sr": 1.28, "Ag": -0.18, "Zn": -0.1}, "charges_of_unlike_sites_e": {"Zn1": 0.0, "Zn2": -0.28, "Zn3": -0.06}, "mean_basin_volumes_Å3": {"Sr": 17.3, "Ag": 20.1, "Zn": 15.4}}, "ground_state": {"method": "r²SCAN", "program": "our DFT code", "energy_above_hull_meV_per_atom": 76, "magnetic_order": "none"}, "run_times": {"this_property": ["Our DFT code, r²SCAN single point with Bader charges (12 atoms, 500 k-points): 26 s on 4 vCPUs (AMD EPYC)."]}}